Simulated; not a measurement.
{"formula": "CsPbCl3", "space_group": "Pm-3m", "property": "the elastic constants, and the bulk, shear and Young's moduli", "method": {"name": "small strains, starting from the crystal as relaxed in r²SCAN", "program": "our DFT code", "run_in": "r²SCAN", "as_run": ["Our DFT code strained the relaxed crystal, in r²SCAN."], "in_general": "The cell is strained slightly along each independent direction, its atoms are relaxed, and the elastic constants are read from the stresses, in the ground state's own method and magnetic order. The moduli are Hill's means for a dense polycrystal at 0 K. They say how a perfect crystal gives at first, and nothing of when it yields or breaks. Our DFT code, VASP or ABINIT gives the forces and stresses, and our own scripts fit the constants to them. Outside our DFT code they also relax the atoms, and they correct VASP's stress for its cutoff."}, "notes": ["Our DFT code strained the relaxed crystal, in r²SCAN."], "caution": "Some of these results are doubtful; see the notes after them.", "structure": {"cell": {"a": 5.673}, "sites": [["Cs", "1a", 0, 0, 0], ["Pb", "1b", 0.5, 0.5, 0.5], ["Cl", "3c", 0, 0.5, 0.5]], "relaxed_in": "r²SCAN", "starting_structure": "a calculated one from the Materials Project"}, "values": {"bulk_modulus_in_GPa": 25, "shear_modulus_in_GPa": 10, "Young's_modulus_in_GPa": 28}, "notes_on_the_results": {"notes": ["Elastic constants in GPa (atoms relaxed under strains of about 1%): C₁₁ = 57.4, C₁₂ = 8.4, C₄₄ = 5.5.", "A polycrystal, by Hill's mean: bulk modulus 24.7 GPa, shear modulus 10.5 GPa, Young's modulus 27.6 GPa, Poisson's ratio 0.31. The crystal is so anisotropic that the mean is only a rough guide, since Reuss's and Voigt's bounds put the shear modulus between 7.9 and 13.1 GPa."]}, "run_times": {"this_calculation": ["Our DFT code, r²SCAN relaxation in a fixed cell for the elastic constants, 2 runs (5 atoms, 5×5×5 k-mesh, 1 step): 6 s each on 4 vCPUs (AMD EPYC)."]}}